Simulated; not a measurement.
{"formula": "CaZnPF", "space_group": "P4/nmm", "property": "orbital make-up of the electronic states", "method": {"name": "r²SCAN, with Löwdin's projections of the states", "program": "our DFT code", "known_error": "In our tests on 61 crystals, our DFT code and VASP agreed within 0.05 eV on a centre and 1 point on a share nine times in ten, but another choice of orbitals often changes a share by 10 to 60% of itself, and typically moves a centre by 0.1 eV, or by 0.3 for an early metal's d and 0.7 for a metal's p."}, "notes": ["Our DFT code projects the states on free atoms' orbitals, made orthogonal by Löwdin's method, and our own script averages over energy, so counts and shares are approximate.", "A shell's centre is the mean energy of the middle 80% of its filled states, over all its element's atoms, and its marks are the means around their 10% and 90% points. Its count includes its share of the bonds, so a formally empty shell has one too.", "What a shell has below the lowest energy that is counted, as in the 2s bands of N, O and F, is left out, so its count can be short.", "In our tests against measurement (in arXiv:1505.05245 and arXiv:2007.11150), r²SCAN put the d states of Zn and Cd 1.6 to 3.2 eV too high.", "Energies are from the valence-band top, and states are counted down to −12 eV, or −17 for Zn 3d. A shell may have gaps between its marks, so its centre is a mean and needn't be a level. Weight in a distant band can pull a mark far out, and the centre too.", "The shares of the highest filled and the lowest empty state are means over any states that are degenerate with them. Those within 0.3 eV can differ, since a flatter band nearby can outweigh that state.", "The empty d shell of Ca is projected on for the shares, and not for the counts.", "The d shell of Ca is wide enough to take in part of the neighbours' states, so its weight in the filled states can be too high.", "The remaining notes are on the crystal's structure and ground state.", "The gap in r²SCAN is typically 20 to 30% too narrow, by our tests."], "caution": "Some of these results are doubtful; see the notes after them.", "structure": {"origin_choice": 2, "cell": {"a": 3.893, "c": 8.638}, "sites": [["Ca", "2c", 0.25, 0.25, 0.3505], ["Zn", "2a", 0.75, 0.25, 0], ["P", "2c", 0.25, 0.25, 0.8267], ["F", "2b", 0.75, 0.25, 0.5]], "relaxed_in": "r²SCAN", "starting_structure": "a calculated one from the Alexandria database"}, "values": {"filled_shells": {"Zn 3d": {"electrons_per_atom": 10.0, "centre_eV": -7.35, "lower_mark_eV": -7.8, "upper_mark_eV": -6.8}, "P 3p": {"electrons_per_atom": 4.8, "centre_eV": -2.57, "lower_mark_eV": -5.8, "upper_mark_eV": -0.8}, "F 2p": {"electrons_per_atom": 5.8, "centre_eV": -6.37, "lower_mark_eV": -7.1, "upper_mark_eV": -5.6}}, "shares_within_0.3_eV_of_the_valence_band_top_percent": {"P 3p": 85, "Ca 3d": 6, "Zn 3d": 5, "the rest": 3}, "shares_within_0.3_eV_of_the_conduction_band_bottom_percent": {"Ca 3d": 21, "P 3p": 2, "Zn 3d": 1, "F 2p": 1, "the rest": 76}, "shares_of_the_highest_filled_state_percent": {"P 3p": 87, "Ca 3d": 6, "Zn 3d": 5, "F 2p": 1, "the rest": 1}, "shares_of_the_lowest_empty_state_percent": {"Ca 3d": 23, "Zn 3d": 1, "the rest": 76}}, "ground_state": {"method": "r²SCAN", "program": "our DFT code", "energy_above_hull_meV_per_atom": 38, "magnetic_order": "none"}, "notes_on_the_results": {"notes": ["The rest of the states lies in shells that aren't named, such as most elements' outer s, or in no orbital, as between the atoms. At the conduction-band bottom it is so large that the named shells are a poor description. Most metals' empty p shells aren't projected on, so their neighbours' counts and shares take in part of that weight."]}, "run_times": {"this_property": ["Our DFT code, r²SCAN single point with density of states, 2 runs (8 atoms, 147 k-points, 1,372-point k-mesh for the density of states): 7 to 8 s each on 16 vCPUs (AMD EPYC).", "Of these, the runs added for the analysis of the shells (methods run: r²SCAN) used 2.1 vCPU-minutes.", "Of these, the runs added for the analysis of the band edges (methods run: r²SCAN) used 1.9 vCPU-minutes.", "A calculation may also rest on runs that weren't added for it."]}}